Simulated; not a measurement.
{"formula": "InAl3Te4", "space_group": "P6_3mc", "property": "spin–orbit splittings at the band edges", "method": {"name": "r²SCAN with spin–orbit coupling", "program": "dft", "known_error": "In our tests on 11 semiconductors with no atom heavier than tellurium, r²SCAN's split-off energies were typically 5% under the measured ones (in Carrier and Wei, arXiv:cond-mat/0403409), while its gaps are usually too narrow, and its spin splittings have had only one test against measurement (Sakano et al., arXiv:1205.3005)."}, "notes": ["The bands, and so the gap, were made self-consistent with spin–orbit coupling, with no atom moved.", "Coordinates of k are in the reciprocal axes of the conventional cell.", "The remaining notes are on the crystal's structure and ground state.", "Without spin–orbit coupling, a narrow gap in r²SCAN+rVV10 of a compound of Sb, Te, Hg or Tl can be too wide as well as too narrow."], "values": {"r²SCAN_gap_without_the_coupling_eV": 1.1, "r²SCAN_gap_with_the_coupling_eV": 1.0, "valence_top_at": "near k = (0.01, 0, 0)", "conduction_bottom_at": "near k = (0.49, 0, 0)", "valence_spin_splitting_meV": 11, "valence_spin_splitting_coefficient_α_eV_Å": 0.24, "conduction_spin_splitting_meV": 5, "conduction_spin_splitting_coefficient_α_eV_Å": 0.4}, "structure": {"cell": {"a": 4.131, "c": 34.981}, "sites": [["In", "2a", 0, 0, 0], ["Al", "2a", 0, 0, 0.0758], ["Al", "2b", "1/3", "2/3", 0.2494], ["Al", "2b", "1/3", "2/3", 0.3227], ["Te", "2a", 0, 0, 0.2138], ["Te", "2a", 0, 0, 0.3581], ["Te", "2b", "1/3", "2/3", 0.1113], ["Te", "2b", "1/3", "2/3", 0.9576]], "relaxed_in": "r²SCAN+rVV10", "starting_structure": "a calculated one, made by putting other elements into a structure from the Materials Project or the Crystallography Open Database and relaxing it with the learned potential PET-OMat"}, "ground_state": {"method": "r²SCAN+rVV10", "program": "dft", "energy_above_hull_meV_per_atom": 15, "magnetic_order": "none"}, "notes_on_the_results": {"notes": ["Without the coupling, neither edge is a threefold level that lies clear of the other bands, so no split-off energy is given.", "Spins at the valence edge: the band's two branches lie 11 meV apart. The edge lies 0.024 Å⁻¹ from Γ, where time reversal makes them meet, and 3.1 meV higher than the band there. Near Γ they part by 2αk, with a linear coefficient α of 0.24 eV Å across [0 0 1] and next to nothing along it. The spins circle round the point at right angles to k, in Rashba's pattern. Their component along any one axis makes up at most 50% of their squared length, with each direction of k weighted by its splitting squared. Rashba's pattern makes up 100% of the spins' squared length, with the same weights.", "Spins at the conduction edge: the band's two branches lie 4.6 meV apart. The edge lies 0.024 Å⁻¹ from M, where time reversal makes them meet, and 2.0 meV lower than the band there. Near M they part by 2αk, with a linear coefficient α of 0.40 eV Å along [0 1 0], 0.11 along [2 1 0], and next to nothing at right angles to both. The edge's offset is partly in a direction with less splitting, and parts the levels only as 0.007 Å⁻¹ would at the largest α. The spins keep mostly to one axis, along [2 1 0]. Their component along it makes up 93% of their squared length, with each direction of k weighted by its splitting squared. The points that are equivalent to it, or nearly, have other axes, and over them all the share is 50%. Rashba's pattern makes up 76% of the spins' squared length, with the same weights."]}, "run_times": {"this_property": ["r²SCAN single point, 2 runs (16 atoms): 15 s (36 k-points) and 34 s (162 k-points) on 4 vCPUs (AMD EPYC).", "r²SCAN single point with band energies (16 atoms, 36 k-points, bands at 33 k-points): 12 s on 16 vCPUs (AMD EPYC).", "r²SCAN single point with band energies (16 atoms, 36 k-points, bands at 12 k-points): 22 s on 4 vCPUs (AMD EPYC).", "r²SCAN+SOC single point with band energies (16 atoms, 36 k-points, with a search for the band edges over many further k-points): 74 s on 16 vCPUs (AMD EPYC).", "Together these used 28 vCPU-minutes."]}}